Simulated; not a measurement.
{"formula": "CdGeAs2", "space_group": "I-42d", "property": "point defect", "of": {"defect": "Cd vacancy"}, "method": {"name": "r²SCAN+rVV10 supercell at one k-point, searched from several starting structures in PBEsol, corrected for its size, and set against HSE06's band edges", "program": "VASP 6.6.1, with our DFT code for the band edges and the permittivity, and pydefect 0.10.1 for the correction", "known_error": "This sort of defect wasn't checked systematically, but donors' levels deeper than 0.1 eV were 0.4 eV from measured ones on average, and anion vacancies' 0.6 eV; formation energies were 0.5 eV off for Schottky and Frenkel pairs, nearly all in halides, and a like calculation of neutral oxygen vacancies was 0.8 eV off."}, "notes": ["At a charge of 0 or above, the vacancy's holes can bond the anions around it in many ways. So further starting structures brought those anions together, or moved one towards the empty site. The most promising new structures, if any, were also relaxed in r²SCAN+rVV10, and count where it finds them clearly lower. A still lower one isn't ruled out.", "Only the nearest neighbours are listed, so longer bonds may be left out."], "caution": "Some of these results are doubtful; see the notes after them.", "structure": {"cell": {"a": 5.957, "c": 11.236}, "sites": [["Cd", "4a", 0, 0, 0], ["Ge", "4b", 0, 0, 0.5], ["As", "8d", 0.2784, 0.25, 0.125]], "relaxed_in": "r²SCAN+rVV10", "starting_structure": "a calculated one from the Materials Project"}, "values": {"host_band_gap_eV": 0.52, "stable_charges": [0, -1, -2], "transition_levels": [{"charges": "0/-1", "above_valence_band_eV": 0.01, "below_conduction_band_eV": 0.51, "kind": "shallow acceptor"}, {"charges": "-1/-2", "above_valence_band_eV": 0.05, "below_conduction_band_eV": 0.47, "kind": "shallow acceptor"}], "formation_energy_with_fermi_level_at_valence_band_top_eV": {"0": 1.91, "-1": 1.93, "-2": 1.98}, "formation_energy_with_fermi_level_in_mid_gap_eV": 1.46, "growth_for_these_energies": {"favours_the_defect": "most", "chemical_potentials_from_elements_at_0_K_eV": {"Cd": -0.35}, "in_equilibrium_with": ["solid GeAs₂ from the Materials Project"]}, "opposite_growth": {"chemical_potentials_from_elements_at_0_K_eV": {"Cd": -0.11}, "in_equilibrium_with": ["elemental Ge", "solid Cd₃As₂ from the Materials Project"], "adds_to_formation_energy_eV": 0.24}}, "ground_state": {"method": "r²SCAN+rVV10", "program": "our DFT code", "energy_above_hull_meV_per_atom": 0, "magnetic_order": "none"}, "notes_on_the_results": {"notes": ["Charges from +2 to −2 were calculated, in a supercell of 48 atoms whose images lie 11.0 Å apart. There, at one mean-value k-point, away from Γ, VASP relaxed 17 defect structures with PBEsol, and then, with r²SCAN+rVV10, the best at each charge that the defect held. A relaxation stops, often at its first step in the second functional, once it is predicted to gain under 4 meV more in the first or 8 meV in the second, and that gain is counted. One that runs out of steps may have up to 50 meV left. The size correction (after Kumagai and Oba) uses a static permittivity of 15.2 to 15.7 by axis, from our DFT code's perturbation theory with r²SCAN. That functional gives this crystal a direct gap of only 0.18 eV, so the permittivity is a rough one, from a coarse k-mesh that avoids the points of high symmetry.", "Aligned by the mean electrostatic potential, HSE06's valence-band top lies 0.15 eV below r²SCAN+rVV10's, and its conduction-band bottom 0.21 eV above r²SCAN+rVV10's, whose gap is 0.16 eV with the supercell's settings. Unless it is said below, a deep level stays put while those edges move, so its depth changes by that edge's shift.", "The level (0/−1) is shallow: no deeper state of its hole was found by a search that began in PBEsol, and a hydrogen-like model with a calculated band mass of 0.23 free-electron masses binds it by roughly 0.013 eV. The level (−1/−2) is shallow: no deeper state of its hole was found by a search that began in PBEsol, and a hydrogen-like model with a calculated band mass of 0.23 free-electron masses binds it by roughly 0.053 eV.", "At a charge of −2, its 4 nearest As (at first 2.63 Å away) move about 0.35 Å inwards.", "At a charge of 0 it or the atoms near it can rearrange, but the best such structure that was found misses being stable by 0.46 eV where it comes nearest: one As atom nearby moves 2.5 Å, into the empty site, and then has 3 As at 2.54 to 2.58 Å.", "With the Fermi level at the valence-band top, the formation energy is 2.62 eV at a charge of +2 and 2.42 eV at +1. By these runs those charges are never stable, and in a larger cell the defect may not keep them.", "The remaining notes are on the crystal's structure and ground state.", "In r²SCAN+rVV10, a gap as narrow as this crystal's is often half the real one, or less."]}, "run_times": {"this_property": ["Our DFT code, r²SCAN single point, 2 runs (8 atoms): 5 s (75 k-points) and 8 s (200 k-points) on 4 vCPUs (AMD EPYC).", "Our DFT code, r²SCAN single point with band energies, 4 runs (8 atoms): from 6 s (147 k-points, bands at 3 k-points) to 13 s (5×5×5 k-mesh, bands at 4 k-points) on 4 vCPUs (AMD EPYC), summing to 39 s.", "Our DFT code, HSE06 single point (8 atoms, 75 k-points): 23 s on 16 vCPUs (AMD EPYC).", "Our DFT code, HSE06 single point with band energies (8 atoms, 75 k-points, bands at 3 k-points): 57 s on 16 vCPUs (AMD EPYC).", "Our DFT code, r²SCAN DFPT permittivity and Born charges with their ground state (8 atoms, 75 k-points): 13 min on 4 vCPUs (AMD EPYC).", "Our DFT code, r²SCAN DFPT Γ-point phonons with their ground state (8 atoms, 75 k-points): 9.9 min on 16 vCPUs (AMD EPYC).", "pydefect, finite-size charge corrections, 13 runs: 2 to 3 s each on 4 vCPUs (AMD EPYC), summing to 27 s.", "Its runs, timed or not, include those on the perfect crystal, and any on an element, but not those behind its hull of competing phases."]}}